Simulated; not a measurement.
{"formula": "C3H3KO3", "space_group": "P2_1/c", "property": "spin–orbit splittings at the band edges", "method": {"name": "r²SCAN with spin–orbit coupling", "program": "dft", "known_error": "In our tests on 11 semiconductors with no atom heavier than tellurium, r²SCAN's split-off energies were typically 5% under the measured ones (in Carrier and Wei, arXiv:cond-mat/0403409), while its gaps are usually too narrow, and its spin splittings have had only one test against measurement (Sakano et al., arXiv:1205.3005)."}, "notes": ["The bands, and so the gap, were made self-consistent with spin–orbit coupling, with no atom moved.", "The crystal has an inversion, which with time reversal keeps every level twofold, so no band's spins are split.", "Coordinates of k are in the reciprocal axes of the conventional cell.", "The remaining notes are on the crystal's structure and ground state.", "The gap in r²SCAN+rVV10 is typically 20 to 30% too narrow, by our tests."], "structure": {"cell": {"a": 3.891, "b": 5.828, "c": 21.342, "beta": 95.84}, "sites": [["K", "4e", 0.1712, 0.1291, 0.1934], ["H", "4e", 0.2241, 0.709, 0.0012], ["H", "4e", 0.3224, 0.5789, 0.5617], ["H", "4e", 0.342, 0.2292, 0.9678], ["C", "4e", 0.3772, 0.5738, 0.093], ["C", "4e", 0.391, 0.7463, 0.5435], ["C", "4e", 0.4012, 0.114, 0.343], ["O", "4e", 0.2009, 0.0984, 0.5855], ["O", "4e", 0.3165, 0.1825, 0.8302], ["O", "4e", 0.3326, 0.5594, 0.8095]], "relaxed_in": "r²SCAN+rVV10", "starting_structure": "a measured one from the Crystallography Open Database"}, "values": {"r²SCAN_gap_without_the_coupling_eV": 2.83, "r²SCAN_gap_with_the_coupling_eV": 2.83, "valence_top_at": "near k = (0.5, 0.42, 0)", "conduction_bottom_at": "zone-boundary point k = (0, 0.5, 0.5)", "valence_spin_splitting_meV": 0, "valence_spin_splitting_coefficient_α_eV_Å": 0, "conduction_spin_splitting_meV": 0, "conduction_spin_splitting_coefficient_α_eV_Å": 0}, "ground_state": {"method": "r²SCAN+rVV10", "program": "dft", "energy_above_hull_meV_per_atom": 174, "magnetic_order": "none"}, "notes_on_the_results": {"notes": ["Without the coupling, neither edge is a threefold level that lies clear of the other bands, so no split-off energy is given.", "The remaining notes are on the crystal's structure and ground state.", "Its volume ends 6% smaller than in the measured structure from which it began. The calculation leaves out thermal and zero-point expansion."]}, "run_times": {"this_property": ["r²SCAN single point (40 atoms, 20 k-points): 14 s on 4 vCPUs (AMD EPYC).", "r²SCAN single point (40 atoms, 80 k-points): 12 s on 16 vCPUs (AMD EPYC).", "r²SCAN single point with band energies, 3 runs (40 atoms, 20 k-points): from 7 s (bands at 20 k-points) to 13 s (bands at 61 k-points) on 16 vCPUs (AMD EPYC), summing to 29 s.", "r²SCAN+SOC single point with band energies (40 atoms, 20 k-points, with a search for the band edges over many further k-points): 25 s on 16 vCPUs (AMD EPYC).", "Together these used 19 vCPU-minutes."]}}